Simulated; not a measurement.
{"formula": "Pt6InBi", "space_group": "P4/mmm", "property": "band gap", "method": {"name": "HSE06, without phonons or spin–orbit coupling, but for the values that name the coupling", "program": "dft", "known_error": "In our tests HSE06 closed several narrow gaps, of up to 0.3 eV, and an optical one of 0.75 eV. A zero can also be false where the real crystal has a lower symmetry."}, "structure": {"cell": {"a": 4.065, "c": 8.162}, "sites": [["Pt", "1a", 0, 0, 0], ["Pt", "1b", 0, 0, 0.5], ["Pt", "4i", 0, 0.5, 0.2415], ["In", "1c", 0.5, 0.5, 0], ["Bi", "1d", 0.5, 0.5, 0.5]], "relaxed_in": "r²SCAN", "starting_structure": "a calculated one from the Alexandria database"}, "values": {"band_gap_eV": 0.0, "band_gap_with_spin_orbit_eV": 0.0}, "ground_state": {"method": "r²SCAN", "program": "dft", "energy_above_hull_meV_per_atom": 44, "band_gap_eV": 0.0, "band_gap_with_spin_orbit_eV": 0.0, "magnetic_order": "none"}, "notes_on_the_results": {"notes": ["When HSE06 is made self-consistent with spin–orbit coupling, there is still no gap."]}, "run_times": {"this_property": ["HSE06 single point with band energies (8 atoms, 128 k-points, bands at 2 k-points): 17 s on 16 vCPUs (AMD EPYC).", "r²SCAN+SOC single point with band energies (8 atoms, 192 k-points, with a search for the band edges over many further k-points): 10 s on 16 vCPUs (AMD EPYC).", "HSE06+SOC single point with band energies (8 atoms, 128 k-points, bands at 3 k-points): 74 s on 32 vCPUs (AMD EPYC).", "Together these used 47 vCPU-minutes."]}}